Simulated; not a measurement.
{"formula": "ZnF6", "space_group": "P-1", "property": "orbital make-up of the electronic states", "method": {"name": "r²SCAN+rVV10, with Löwdin's projections of the states", "program": "our DFT code", "known_error": "In our tests on 61 crystals, our DFT code and VASP agreed within 0.05 eV on a centre and 1 point on a share nine times in ten, but another choice of orbitals often changes a share by 10 to 60% of itself, and typically moves a centre by 0.1 eV, or by 0.3 for an early metal's d and 0.7 for a metal's p."}, "notes": ["Our DFT code projects the states on free atoms' orbitals, made orthogonal by Löwdin's method, and our own script averages over energy, so counts and shares are approximate.", "A shell's centre is the mean energy of the middle 80% of its filled states, over all its element's atoms, and its marks are the means around their 10% and 90% points. Its count includes its share of the bonds, so a formally empty shell has one too.", "What a shell has below the lowest energy that is counted, as in the 2s bands of N, O and F, is left out, so its count can be short.", "In our tests against measurement (in arXiv:1505.05245 and arXiv:2007.11150), r²SCAN put the d states of Zn and Cd 1.6 to 3.2 eV too high.", "Energies are from the valence-band top, and states are counted down to −12 eV, or −17 for Zn 3d. A shell may have gaps between its marks, so its centre is a mean and needn't be a level. Weight in a distant band can pull a mark far out, and the centre too.", "The shares of the highest filled and the lowest empty state are means over any states that are degenerate with them. Those within 0.3 eV can differ, since a flatter band nearby can outweigh that state.", "The rest of the states lies in shells that aren't named, such as most elements' outer s, or in no orbital, as between the atoms. Most metals' empty p shells aren't projected on, so their neighbours' counts and shares take in part of that weight.", "The remaining notes are on the crystal's structure and ground state.", "The gap of a halide in r²SCAN+rVV10 is typically 25 to 35% too narrow, by our tests."], "values": {"filled_shells": {"Zn 3d": {"electrons_per_atom": 9.9, "centre_eV": -3.6, "lower_mark_eV": -5.0, "upper_mark_eV": -1.4}, "F 2p": {"electrons_per_atom": 5.2, "centre_eV": -3.76, "lower_mark_eV": -7.2, "upper_mark_eV": -1.5}}, "shares_within_0.3_eV_of_the_valence_band_top_percent": {"F 2p": 63, "Zn 3d": 36, "the rest": 1}, "shares_within_0.3_eV_of_the_conduction_band_bottom_percent": {"F 2p": 93, "the rest": 7}, "shares_of_the_highest_filled_state_percent": {"F 2p": 64, "Zn 3d": 36}, "shares_of_the_lowest_empty_state_percent": {"F 2p": 87, "the rest": 12}}, "structure": {"cell": {"a": 2.973, "b": 5.263, "c": 5.684, "alpha": 98.42, "beta": 95.73, "gamma": 88.01}, "sites": [["Zn", "1a", 0, 0, 0], ["F", "2i", 0.0073, 0.6518, 0.2012], ["F", "2i", 0.2021, 0.7259, 0.4423], ["F", "2i", 0.4742, 0.839, 0.812]], "relaxed_in": "r²SCAN+rVV10", "starting_structure": "a calculated one from the Alexandria database"}, "ground_state": {"method": "r²SCAN+rVV10", "program": "our DFT code", "energy_above_hull_meV_per_atom": 125, "magnetic_order": "none"}, "run_times": {"this_property": ["Our DFT code, r²SCAN+rVV10 single point with density of states (7 atoms, 225 k-points, 2,090-point k-mesh for the density of states): 18 s on 16 vCPUs (AMD EPYC)."]}}